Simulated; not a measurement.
{"formula": "MgPd3Ag2", "space_group": "Cmmm", "property": "plasma frequency and Fermi velocity", "method": {"name": "r²SCAN", "program": "The DFT code and BoltzTraP2 26.3.1", "known_error": "In our tests on 28 metals, its plasma frequencies missed the measured ones by 13% in the median and were mostly too high, most of all in the magnets Fe and FeSn, at 1.7 and 2.6 times the measured."}, "notes": ["BoltzTraP2 interpolated the bands from 478 irreducible k-points. The sums over the Fermi surface are at 300 K, without spin–orbit coupling. The plasma frequency is Drude's, unscreened. All electrons are taken to have one mean free path λ, which isn't calculated. Correlations that make electrons heavier are left out."], "values": {"plasma_frequency_eV": 5.62, "rms_fermi_velocity_1e5_m_per_s": 10.0, "resistivity_times_mean_free_path_1e-16_ohm_m2": 16.3, "lowest_plasma_frequency_eV": 5.46, "highest_plasma_frequency_eV": 5.82, "resistivity_times_mean_free_path_along_best_axis_1e-16_ohm_m2": 15.3, "resistivity_times_mean_free_path_along_worst_axis_1e-16_ohm_m2": 17.1}, "structure": {"cell": {"a": 4.455, "b": 13.378, "c": 6.398}, "sites": [["Mg", "4i", 0, 0.1626, 0], ["Pd", "4k", 0, 0, 0.2461], ["Pd", "8n", 0, 0.3296, 0.2376], ["Ag", "2b", 0.5, 0, 0], ["Ag", "2c", 0.5, 0, 0.5], ["Ag", "4j", 0, 0.1667, 0.5]], "relaxed_in": "r²SCAN", "starting_structure": "a calculated one from the Alexandria database"}, "ground_state": {"method": "r²SCAN", "program": "dft", "energy_above_hull_meV_per_atom": 16, "magnetic_order": "none"}, "notes_on_the_results": {"notes": ["The plasma frequency is 5.82 eV along a, 5.58 along c and 5.46 along b, with a root mean square of 5.62. On their own k-mesh, these sums have 0.19 states per eV and atom at the Fermi level.", "The resistivity times λ is 15.3 × 10⁻¹⁶ Ω m² along a, 16.4 along c and 17.1 along b, with a harmonic mean of 16.3."]}, "run_times": {"this_property": ["r²SCAN single point with band energies, 5 runs (12 atoms, 216 k-points): from 11 s (bands at 83 k-points) to 27 s (bands at 478 k-points) on 16 vCPUs, summing to 99 s.", "BoltzTraP2, band interpolation and Boltzmann transport, 3 runs (12 atoms): from 9 s (4 bands, 192 irreducible k-points) to 11 s (5 bands, 478 irreducible k-points) on 4 vCPUs (AMD EPYC), summing to 31 s.", "Together these used 28 vCPU-minutes."]}}